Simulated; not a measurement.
{"formula": "Ca2AlTaO6", "space_group": "I4/m", "property": "electronic permittivity and Born charges", "method": {"name": "HSE06 perturbation theory, with the ions held, on the structure from r²SCAN", "program": "dft", "known_error": "In our tests of HSE06 on 19 crystals without moments, the electronic permittivity was typically 2% from the measured one, and at worst 35% too low."}, "notes": ["The indices and the reflectance, at normal incidence, hold well below the gap and above the vibrations, and the polarisability is by Clausius and Mossotti's relation. A single permittivity is a mean over directions, and the single index and the reflectance follow from the mean electronic permittivity. The principal indices are listed lowest first, and the birefringence is their spread.", "Tensors have x along a and y in the plane of a and b, and a Born tensor is that of the atom at its site's listed position, with a row for each direction of the field. An element's sites are numbered in the structure's order.", "The values leave out spin–orbit coupling.", "The remaining notes are on the crystal's structure and ground state.", "In a wide-gap oxide of Ti, V, Nb, Ta, Mo or W, the gap in r²SCAN is typically 0 to 15% below the measured edge of absorption, by our tests.", "With spin–orbit coupling a gap in r²SCAN is usually too narrow, so it needn't be nearer the real one than the gap without."], "caution": "Some of these results are doubtful; see the notes after them.", "structure": {"cell": {"a": 5.36, "c": 7.723}, "sites": [["Ca", "4d", 0, 0.5, 0.25], ["Al", "2a", 0, 0, 0], ["Ta", "2b", 0, 0, 0.5], ["O", "4e", 0, 0, 0.2448], ["O", "8h", 0.1916, 0.2986, 0]], "relaxed_in": "r²SCAN", "starting_structure": "a calculated one, made by putting other elements into a structure from the Materials Project or the Crystallography Open Database and relaxing it with the learned potential PET-OMat"}, "values": {"electronic_permittivity": 3.82, "refractive_index": 1.95, "principal_refractive_indices": [1.947, 1.947, 1.969], "birefringence": 0.022, "reflectance_below_the_gap": 0.104, "electronic_polarisability_Å3_per_formula_unit": 12.8, "electronic_permittivity_tensor": [[3.79, 0, 0], [0, 3.79, 0], [0, 0, 3.88]], "born_charges_e": [{"site": "Ca", "mean": 2.49, "tensor": [[2.41, -0.08, 0], [0.08, 2.41, 0], [0, 0, 2.64]]}, {"site": "Al", "mean": 3.78, "tensor": [[3.77, 0.33, 0], [-0.33, 3.77, 0], [0, 0, 3.82]]}, {"site": "Ta", "mean": 6.03, "tensor": [[6.03, -0.15, 0], [0.15, 6.03, 0], [0, 0, 6.03]]}, {"site": "O1", "mean": -2.45, "tensor": [[-1.82, -0.07, 0], [0.07, -1.82, 0], [0, 0, -3.72]]}, {"site": "O2", "mean": -2.47, "tensor": [[-3.1, -0.86, 0], [-0.92, -2.39, 0], [0, 0, -1.92]]}]}, "ground_state": {"method": "r²SCAN", "program": "dft", "energy_above_hull_meV_per_atom": 15, "magnetic_order": "none"}, "notes_on_the_results": {"notes": ["The structure's stability wasn't tested in HSE06. In r²SCAN a vibration at Γ is imaginary, at 106i cm⁻¹.", "The remaining notes are on the crystal's structure and ground state.", "The crystal lies 15 meV per atom above another structure of this formula, one from OQMD in space group P2_1/c."]}, "run_times": {"this_property": ["HSE06 single point (10 atoms, 3×3×3 k-mesh): 4 s on 16 vCPUs (AMD EPYC).", "HSE06 DFPT permittivity and Born charges with their ground state (10 atoms, 3×3×3 k-mesh, further k-points of its own for the field's response): 26 s on 16 vCPUs (Intel Xeon).", "Together these used 8.0 vCPU-minutes."]}}